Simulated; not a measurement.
{"formula": "KBi2CuS4", "space_group": "Cmc2_1", "property": "Raman spectrum", "method": {"name": "harmonic modes at Γ, from force constants, Born charges and Raman tensors by perturbation theory in r²SCAN, with Placzek's formula for a powder's areas at 532 nm and 300 K, off resonance", "program": "The DFT code, with our own scripts for the modes, their symmetries and their areas", "known_error": "In our tests on 40 insulators, half of 110 measured Raman lines were met within 1.4%, and nine in ten within 7%; the line of largest area was the one that is measured strongest in 8 of 10 crystals (whose spectra we took from memory), and no efficiency was set against a measured one."}, "notes": ["Strongest means of largest area. Widths aren't calculated, and a narrow line may stand taller.", "Only a few kinds of bond are examined in naming a mode's motion, so it may also stretch others.", "Polar modes are given at their transverse frequencies, with only the Raman area that is scattered within about 15 cm⁻¹ of those. Their longitudinal and oblique waves scatter at other frequencies, and are left out of the lines, the total and the shares.", "Copper's filled 3d levels lie too high in r²SCAN, which often makes the gap far too narrow, so the electrons' response may be several times too large.", "The vibrations are calculated without spin–orbit coupling, which can shift them with such heavy atoms.", "Stability away from Γ wasn't calculated.", "The remaining notes are on the crystal's structure and ground state.", "The ground state's two gaps alone don't show whether spin–orbit coupling has inverted the bands.", "r²SCAN puts Cu's and Ag's filled d levels too high, so such a compound's gap is typically 0.6 to 1.1 eV too narrow, and can close.", "With spin–orbit coupling a gap in r²SCAN is usually too narrow, unless the bands are inverted, so it needn't be nearer the real one than the gap without."], "caution": "Some of these results are doubtful; see the notes after them.", "values": {"lines_allowed_by_symmetry": 45, "strongest_line_cm-1": 52, "strongest_line_percent_of_area": 23, "strongest_line_efficiency_1e-9_per_cm_per_sr": 18000, "total_efficiency_1e-9_per_cm_per_sr": 78000, "lines": [{"frequency_cm-1": 23, "symmetry": "A2", "area_percent_of_strongest": null, "kinetic_energy_and_motion": "Bi 93%"}, {"frequency_cm-1": 27, "symmetry": "A1", "area_percent_of_strongest": null, "kinetic_energy_and_motion": "Bi 80%, S 16%"}, {"frequency_cm-1": 44, "symmetry": "B1", "area_percent_of_strongest": null, "kinetic_energy_and_motion": "Bi 42%, S 32%"}, {"frequency_cm-1": 46, "symmetry": "A2", "area_percent_of_strongest": null, "kinetic_energy_and_motion": "Bi 68%, Cu 19%"}, {"frequency_cm-1": 48, "symmetry": "B2", "area_percent_of_strongest": null, "kinetic_energy_and_motion": "Cu 46%, Bi 30%"}, {"frequency_cm-1": 52, "symmetry": "B1", "area_percent_of_strongest": 12, "kinetic_energy_and_motion": "Bi 88%"}, {"frequency_cm-1": 52, "symmetry": "A1", "area_percent_of_strongest": 100, "kinetic_energy_and_motion": "Cu 65%, S 15%"}, {"frequency_cm-1": 59, "symmetry": "A2", "area_percent_of_strongest": 8, "kinetic_energy_and_motion": "Cu 42%, Bi 35%, S 16%"}, {"frequency_cm-1": 62, "symmetry": "B2", "area_percent_of_strongest": 1, "kinetic_energy_and_motion": "Bi 53%, Cu 28%, S 17%"}, {"frequency_cm-1": 65, "symmetry": "A2", "area_percent_of_strongest": 32, "kinetic_energy_and_motion": "S 94%"}, {"frequency_cm-1": 65, "symmetry": "B2", "area_percent_of_strongest": 3, "kinetic_energy_and_motion": "Bi 74%"}, {"frequency_cm-1": 67, "symmetry": "B1", "area_percent_of_strongest": 3, "kinetic_energy_and_motion": "Cu 50%, S 45%"}, {"frequency_cm-1": 71, "symmetry": "B2", "area_percent_of_strongest": 2, "kinetic_energy_and_motion": "S 57%, Bi 21%, Cu 19%"}, {"frequency_cm-1": 72, "symmetry": "A1", "area_percent_of_strongest": 21, "kinetic_energy_and_motion": "Bi 64%, S 27%"}, {"frequency_cm-1": 78, "symmetry": "A1", "area_percent_of_strongest": 9, "kinetic_energy_and_motion": "Bi 33%, Cu 30%, S 25%"}, {"frequency_cm-1": 80, "symmetry": "A1", "area_percent_of_strongest": 40, "kinetic_energy_and_motion": "S 40%, Bi 34%, Cu 23%"}, {"frequency_cm-1": 88, "symmetry": "B2", "area_percent_of_strongest": 2, "kinetic_energy_and_motion": "Cu 35%, Bi 34%, S 26%"}, {"frequency_cm-1": 94, "symmetry": "B2", "area_percent_of_strongest": "<1", "kinetic_energy_and_motion": "K 62%, Bi 25%"}, {"frequency_cm-1": 94, "symmetry": "A1", "area_percent_of_strongest": 2, "kinetic_energy_and_motion": "K 78%"}, {"frequency_cm-1": 99, "symmetry": "A2", "area_percent_of_strongest": 3, "kinetic_energy_and_motion": "K 85%"}, {"frequency_cm-1": 108, "symmetry": "B1", "area_percent_of_strongest": 1, "kinetic_energy_and_motion": "K 78%, S 18%"}, {"frequency_cm-1": 109, "symmetry": "A1", "area_percent_of_strongest": 18, "kinetic_energy_and_motion": "Bi 38%, S 28%, Cu 25%"}, {"frequency_cm-1": 113, "symmetry": "B2", "area_percent_of_strongest": 1, "kinetic_energy_and_motion": "Bi 48%, K 26%, S 23%"}, {"frequency_cm-1": 121, "symmetry": "B2", "area_percent_of_strongest": 2, "kinetic_energy_and_motion": "K 77%"}, {"frequency_cm-1": 127, "symmetry": "A1", "area_percent_of_strongest": 8, "kinetic_energy_and_motion": "K 64%, Bi 28%"}, {"frequency_cm-1": 146, "symmetry": "A1", "area_percent_of_strongest": 68, "kinetic_energy_and_motion": "S 74%, Cu 21%; stretches Cu–S"}, {"frequency_cm-1": 163, "symmetry": "B2", "area_percent_of_strongest": 5, "kinetic_energy_and_motion": "S 75%"}, {"frequency_cm-1": 170, "symmetry": "A1", "area_percent_of_strongest": 3, "kinetic_energy_and_motion": "S 79%, Bi 15%"}, {"frequency_cm-1": 177, "symmetry": "B1", "area_percent_of_strongest": 1, "kinetic_energy_and_motion": "S 99%"}, {"frequency_cm-1": 181, "symmetry": "A2", "area_percent_of_strongest": 10, "kinetic_energy_and_motion": "S 96%"}, {"frequency_cm-1": 199, "symmetry": "A1", "area_percent_of_strongest": 4, "kinetic_energy_and_motion": "S 85%"}, {"frequency_cm-1": 207, "symmetry": "B2", "area_percent_of_strongest": "<1", "kinetic_energy_and_motion": "S 82%; stretches Cu–S"}, {"frequency_cm-1": 219, "symmetry": "B2", "area_percent_of_strongest": "<1", "kinetic_energy_and_motion": "S 96%"}, {"frequency_cm-1": 220, "symmetry": "A2", "area_percent_of_strongest": "<1", "kinetic_energy_and_motion": "S 99%"}, {"frequency_cm-1": 223, "symmetry": "B1", "area_percent_of_strongest": "<1", "kinetic_energy_and_motion": "S 99%"}, {"frequency_cm-1": 234, "symmetry": "B2", "area_percent_of_strongest": 2, "kinetic_energy_and_motion": "S 92%"}, {"frequency_cm-1": 235, "symmetry": "A1", "area_percent_of_strongest": 3, "kinetic_energy_and_motion": "S 95%"}, {"frequency_cm-1": 239, "symmetry": "A1", "area_percent_of_strongest": 11, "kinetic_energy_and_motion": "S 93%"}, {"frequency_cm-1": 253, "symmetry": "B2", "area_percent_of_strongest": 1, "kinetic_energy_and_motion": "S 93%"}, {"frequency_cm-1": 260, "symmetry": "A1", "area_percent_of_strongest": 49, "kinetic_energy_and_motion": "S 97%"}, {"frequency_cm-1": 266, "symmetry": "B2", "area_percent_of_strongest": 4, "kinetic_energy_and_motion": "S 90%"}, {"frequency_cm-1": 268, "symmetry": "B1", "area_percent_of_strongest": 5, "kinetic_energy_and_motion": "S 78%, Cu 22%; stretches Cu–S"}, {"frequency_cm-1": 270, "symmetry": "A2", "area_percent_of_strongest": "<1", "kinetic_energy_and_motion": "S 78%, Cu 21%; stretches Cu–S"}, {"frequency_cm-1": 270, "symmetry": "B2", "area_percent_of_strongest": 2, "kinetic_energy_and_motion": "S 96%"}, {"frequency_cm-1": 275, "symmetry": "A1", "area_percent_of_strongest": 3, "kinetic_energy_and_motion": "S 95%"}], "optical_modes_by_where_symmetry_allows_them": {"Raman": "8A2", "Raman and infrared": "15A1 + 7B1 + 15B2"}, "mean_electronic_permittivity": 9.91}, "structure": {"cell": {"a": 4.022, "b": 13.821, "c": 14.33}, "sites": [["K", "4a", 0, 0.1112, 0], ["Bi", "4a", 0, 0.3493, 0.2098], ["Bi", "4a", 0, 0.3817, 0.827], ["Cu", "4a", 0, 0.1486, 0.5262], ["S", "4a", 0, 0.0158, 0.78], ["S", "4a", 0, 0.2546, 0.373], ["S", "4a", 0, 0.2671, 0.6431], ["S", "4a", 0, 0.4289, 0.0065]], "relaxed_in": "r²SCAN", "starting_structure": "a measured one from the Crystallography Open Database"}, "ground_state": {"method": "r²SCAN", "program": "dft", "energy_above_hull_meV_per_atom": 1, "magnetic_order": "none"}, "notes_on_the_results": {"notes": ["Its lines under 50 cm⁻¹ aren't counted among the strongest, in the shares or in the efficiencies. They lie close to the laser's own line, and their areas go nearly as the inverse square of an unsure frequency. As calculated, and in percent of the strongest line above 50 cm⁻¹, those areas are 30 at 23, 63 at 27, 3 at 44, 30 at 46 and 6 at 48 cm⁻¹.", "The line at 146 cm⁻¹ is 68% as strong as the strongest, so the calculation's error could make them change places.", "In the vibration at 52 cm⁻¹, with the largest move of an atom taken as 0.1 Å, the first-order changes of length include −0.01 to +0.09 Å for Cu–S (2.30 to 2.64 Å long, and changing most at 2.64), −0.01 to +0.05 Å for Bi–S (2.65 to 3.11 Å long, and changing most at 3.11) and −0.03 to +0.01 Å for K–S (3.23 to 3.42 Å long, and changing most at 3.29).", "For the three strongest lines above 50 cm⁻¹, the sites with at least 15% of the kinetic energy are: Cu (65%) in the A1 line at 52 cm⁻¹; S2 (27%), S4 (22%) and Cu (21%) in the A1 line at 146 cm⁻¹; S2 (39%), S3 (37%) and S4 (21%) in the A1 line at 260 cm⁻¹. An element's sites are numbered in the structure's order.", "With a least direct gap of only 0.88 eV in r²SCAN, the Raman strengths are rough, and in our test a gap of 1.2 eV gave ZnO the wrong strongest line. They grow fast as a gap narrows, so any error in the gap shows in them, and a laser of 2.33 eV that is near the real gap, or above it, gives other strengths, by resonance."]}, "run_times": {"this_property": ["r²SCAN DFPT Γ-point phonons, permittivity and Born charges with their ground state (16 atoms, 80 k-points, 363-point k-mesh for the density and further k-points of its own for the field's response): 12 s on one H100 GPU.", "r²SCAN DFPT Γ-point phonons with their ground state (16 atoms, 240 k-points): 2.5 min on 16 vCPUs (AMD EPYC).", "r²SCAN DFPT Raman tensors and χ⁽²⁾ with their ground state (16 atoms, 24 k-points, 648-point k-mesh for the density and further k-points of its own for the field's response): 32 min on 16 vCPUs (Intel Xeon).", "Together these used 9.3 vCPU-hours and 12 s of an H100."]}}